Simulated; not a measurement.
{"formula": "Ni2CuZn9", "space_group": "P-1", "property": "Bader charges", "method": {"name": "r²SCAN, with Bader's analysis of the density", "program": "our DFT code", "known_error": "In our tests on over 100 crystals, our DFT code's and VASP's mean charges of an element differed by 0.01 e in the median, and by about 0.3 e at most, in perchlorates, where our DFT code's match a calculation with all the electrons."}, "notes": ["Sites are numbered by element in the order of the structure's list, and are given only where an element's atoms differ by 0.05 e or more.", "A Bader charge is not an oxidation state: in a salt it's usually smaller, and in an alloy it also counts how the atoms share the space.", "Our own script averages the atoms' charges, and gives any maximum of the density on a bond between two like atoms of a non-metal or metalloid to those atoms.", "Electrons between the atoms, as in an electride, count as an atom's unless the density has a maximum there."], "caution": "The crystal's structure or ground state is in some doubt; see the notes after the results.", "structure": {"cell": {"a": 4.914, "b": 4.889, "c": 6.591, "alpha": 82.21, "beta": 82.48, "gamma": 94.72}, "sites": [["Ni", "2i", 0.2568, 0.8989, 0.5792], ["Cu", "1a", 0, 0, 0], ["Zn", "1h", 0.5, 0.5, 0.5], ["Zn", "2i", -0.0064, 0.6866, 0.3363], ["Zn", "2i", 0.2244, 0.2365, 0.2654], ["Zn", "2i", 0.2598, 0.5948, 0.9157], ["Zn", "2i", 0.487, 0.1507, 0.8215]], "relaxed_in": "r²SCAN", "starting_structure": "a calculated one from the Alexandria database"}, "values": {"mean_charges_e": {"Ni": -0.3, "Cu": -0.2, "Zn": 0.09}, "charges_of_unlike_sites_e": {"Zn1": 0.08, "Zn2": 0.12, "Zn3": 0.11, "Zn4": 0.06, "Zn5": 0.07}, "mean_basin_volumes_Å3": {"Ni": 12.7, "Cu": 13.0, "Zn": 12.9}}, "ground_state": {"method": "r²SCAN", "program": "our DFT code", "energy_above_hull_meV_per_atom": 76, "magnetic_order": "none"}, "notes_on_the_results": {"notes": ["The remaining notes are on the crystal's structure and ground state.", "The crystal's relaxation moved far from the starting structure."]}, "run_times": {"this_property": ["Our DFT code, r²SCAN single point with Bader charges (12 atoms, 600 k-points): 47 s on 16 vCPUs (AMD EPYC)."]}}